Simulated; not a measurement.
{"formula": "LaTa3O9", "space_group": "C2/m", "property": "Raman spectrum", "method": {"name": "harmonic modes at Γ, from force constants, Born charges and Raman tensors by perturbation theory in r²SCAN, with Placzek's formula for a powder's areas at 532 nm and 300 K, off resonance", "program": "The DFT code, with our own scripts for the modes, their symmetries and their areas", "known_error": "In our tests on 40 insulators, half of 110 measured Raman lines were met within 1.4%, and nine in ten within 7%; the line of largest area was the one that is measured strongest in 8 of 10 crystals (whose spectra we took from memory), and no efficiency was set against a measured one."}, "notes": ["Strongest means of largest area. Widths aren't calculated, and a narrow line may stand taller.", "A mode whose frequency is imaginary or zero has no Raman strength.", "Only a few kinds of bond are examined in naming a mode's motion, so it may also stretch others.", "A negative frequency is an imaginary one.", "Wavevectors q are in the reciprocal axes of the conventional cell.", "The values leave out spin–orbit coupling.", "The remaining notes are on the crystal's structure and ground state.", "The gap in r²SCAN is typically 20 to 30% too narrow, by our tests."], "caution": "Some of these results are doubtful; see the notes after them.", "values": {"lines_allowed_by_symmetry": 36, "strongest_line_cm-1": 59, "strongest_line_percent_of_area": 26, "strongest_line_efficiency_1e-9_per_cm_per_sr": 330, "total_efficiency_1e-9_per_cm_per_sr": 1300, "lines": [{"frequency_cm-1": -13, "symmetry": "Bg", "area_percent_of_strongest": null, "kinetic_energy_and_motion": "O 71%, La 29%"}, {"frequency_cm-1": 59, "symmetry": "Bg", "area_percent_of_strongest": 100, "kinetic_energy_and_motion": "Ta 96%"}, {"frequency_cm-1": 68, "symmetry": "Ag", "area_percent_of_strongest": 70, "kinetic_energy_and_motion": "Ta 95%"}, {"frequency_cm-1": 94, "symmetry": "Ag", "area_percent_of_strongest": 18, "kinetic_energy_and_motion": "La 51%, Ta 43%"}, {"frequency_cm-1": 104, "symmetry": "Ag", "area_percent_of_strongest": 2, "kinetic_energy_and_motion": "La 85%"}, {"frequency_cm-1": 107, "symmetry": "Bg", "area_percent_of_strongest": 5, "kinetic_energy_and_motion": "La 56%, O 27%, Ta 17%"}, {"frequency_cm-1": 118, "symmetry": "Bg", "area_percent_of_strongest": 6, "kinetic_energy_and_motion": "O 89%"}, {"frequency_cm-1": 126, "symmetry": "Ag", "area_percent_of_strongest": 17, "kinetic_energy_and_motion": "O 41%, Ta 32%, La 27%"}, {"frequency_cm-1": 149, "symmetry": "Ag", "area_percent_of_strongest": 3, "kinetic_energy_and_motion": "O 60%, Ta 34%"}, {"frequency_cm-1": 151, "symmetry": "Bg", "area_percent_of_strongest": 3, "kinetic_energy_and_motion": "O 87%"}, {"frequency_cm-1": 155, "symmetry": "Bg", "area_percent_of_strongest": 16, "kinetic_energy_and_motion": "O 76%, Ta 21%"}, {"frequency_cm-1": 191, "symmetry": "Bg", "area_percent_of_strongest": 10, "kinetic_energy_and_motion": "O 98%"}, {"frequency_cm-1": 192, "symmetry": "Ag", "area_percent_of_strongest": 4, "kinetic_energy_and_motion": "Ta 52%, O 40%"}, {"frequency_cm-1": 200, "symmetry": "Ag", "area_percent_of_strongest": 7, "kinetic_energy_and_motion": "O 87%"}, {"frequency_cm-1": 225, "symmetry": "Ag", "area_percent_of_strongest": 11, "kinetic_energy_and_motion": "Ta 72%, O 27%"}, {"frequency_cm-1": 241, "symmetry": "Bg", "area_percent_of_strongest": 3, "kinetic_energy_and_motion": "Ta 74%, O 23%"}, {"frequency_cm-1": 243, "symmetry": "Ag", "area_percent_of_strongest": "<1", "kinetic_energy_and_motion": "Ta 64%, O 29%"}, {"frequency_cm-1": 258, "symmetry": "Bg", "area_percent_of_strongest": 8, "kinetic_energy_and_motion": "O 51%, Ta 45%"}, {"frequency_cm-1": 259, "symmetry": "Ag", "area_percent_of_strongest": 1, "kinetic_energy_and_motion": "Ta 77%, O 16%"}, {"frequency_cm-1": 268, "symmetry": "Ag", "area_percent_of_strongest": "<1", "kinetic_energy_and_motion": "Ta 68%, O 27%"}, {"frequency_cm-1": 289, "symmetry": "Bg", "area_percent_of_strongest": 14, "kinetic_energy_and_motion": "O 82%, Ta 16%"}, {"frequency_cm-1": 337, "symmetry": "Bg", "area_percent_of_strongest": 2, "kinetic_energy_and_motion": "O 97%"}, {"frequency_cm-1": 344, "symmetry": "Ag", "area_percent_of_strongest": "<1", "kinetic_energy_and_motion": "O 97%"}, {"frequency_cm-1": 407, "symmetry": "Ag", "area_percent_of_strongest": 5, "kinetic_energy_and_motion": "O 97%"}, {"frequency_cm-1": 424, "symmetry": "Ag", "area_percent_of_strongest": 1, "kinetic_energy_and_motion": "O 84%, Ta 16%"}, {"frequency_cm-1": 427, "symmetry": "Ag", "area_percent_of_strongest": "<1", "kinetic_energy_and_motion": "O 96%"}, {"frequency_cm-1": 432, "symmetry": "Bg", "area_percent_of_strongest": 4, "kinetic_energy_and_motion": "O 97%"}, {"frequency_cm-1": 472, "symmetry": "Ag", "area_percent_of_strongest": 5, "kinetic_energy_and_motion": "O 92%"}, {"frequency_cm-1": 499, "symmetry": "Ag", "area_percent_of_strongest": 3, "kinetic_energy_and_motion": "O 99%; stretches Ta–O"}, {"frequency_cm-1": 571, "symmetry": "Bg", "area_percent_of_strongest": 23, "kinetic_energy_and_motion": "O 100%; stretches Ta–O"}, {"frequency_cm-1": 601, "symmetry": "Ag", "area_percent_of_strongest": 23, "kinetic_energy_and_motion": "O 99%; stretches Ta–O"}, {"frequency_cm-1": 604, "symmetry": "Bg", "area_percent_of_strongest": "<1", "kinetic_energy_and_motion": "O 100%; stretches Ta–O"}, {"frequency_cm-1": 656, "symmetry": "Bg", "area_percent_of_strongest": 4, "kinetic_energy_and_motion": "O 100%; stretches Ta–O"}, {"frequency_cm-1": 669, "symmetry": "Ag", "area_percent_of_strongest": 9, "kinetic_energy_and_motion": "O 98%; stretches Ta–O"}, {"frequency_cm-1": 914, "symmetry": "Ag", "area_percent_of_strongest": "<1", "kinetic_energy_and_motion": "O 99%; stretches Ta–O"}, {"frequency_cm-1": 974, "symmetry": "Ag", "area_percent_of_strongest": 1, "kinetic_energy_and_motion": "O 99%; stretches Ta–O"}], "optical_modes_by_where_symmetry_allows_them": {"Raman": "21Ag + 15Bg", "infrared": "16Au + 23Bu"}, "mean_electronic_permittivity": 4.82}, "structure": {"cell": {"a": 16.651, "b": 5.541, "c": 9.689, "beta": 125.02}, "sites": [["La", "4i", 0.1681, 0, 0.0008], ["Ta", "4i", 0.0846, 0, 0.2518], ["Ta", "4i", 0.2473, 0, 0.734], ["Ta", "4i", 0.424, 0, 0.26], ["O", "2a", 0, 0, 0], ["O", "2d", 0, 0.5, 0.5], ["O", "4i", 0.1656, 0, 0.4963], ["O", "4i", 0.3248, 0, 0.0004], ["O", "8j", 0.0091, 0.2406, 0.7673], ["O", "8j", 0.165, 0.2412, 0.233], ["O", "8j", 0.1734, 0.2495, 0.7703]], "relaxed_in": "r²SCAN", "starting_structure": "a calculated one from the Materials Project"}, "ground_state": {"method": "r²SCAN", "program": "dft", "energy_above_hull_meV_per_atom": 16, "magnetic_order": "none"}, "notes_on_the_results": {"notes": ["The line at 68 cm⁻¹ is 70% as strong as the strongest, so the calculation's error could make them change places.", "In the vibration at 59 cm⁻¹, with the largest move of an atom taken as 0.1 Å, the first-order changes of length include −0.04 to +0.04 Å for Ta–O (1.89 to 2.12 Å long, and changing most at 1.97) and −0.03 to +0.03 Å for La–O (2.61 to 2.79 Å long, and changing most at 2.64).", "For the three strongest lines, the sites with at least 15% of the kinetic energy are: Ta1 (47%), Ta3 (25%) and Ta2 (23%) in the Bg line at 59 cm⁻¹; Ta3 (32%), Ta2 (32%) and Ta1 (31%) in the Ag line at 68 cm⁻¹; O5 (30%), O6 (25%), O4 (23%) and O7 (20%) in the Ag line at 601 cm⁻¹. An element's sites are numbered in the structure's order.", "With a least direct gap of only 3.00 eV in r²SCAN, the Raman strengths are rough, and in our test a gap of 1.2 eV gave ZnO the wrong strongest line. They grow fast as a gap narrows, so any error in the gap shows in them, and a laser of 2.33 eV that is near the real gap, or above it, gives other strengths, by resonance.", "The lowest frequency is too near zero to tell whether the crystal would distort, since for such a vibration a real one under 28 cm⁻¹ can't be told from an imaginary one.", "Its harmonic spectrum, by frozen waves, has a mode of 86i cm⁻¹ at the zone-boundary point q = (1, 0, 0), so the crystal may distort at 0 K, and all of this is for the undistorted structure.", "The remaining notes are on the crystal's structure and ground state.", "The crystal lies 16 meV per atom above another structure of this formula, one built by analogy with a form of PrTa₃O₉, in space group P2_1/m.", "Another structure of this formula, a measured one (COD 1540895) in space group Pnma, lies 12 meV per atom below the crystal."]}, "run_times": {"this_property": ["r²SCAN DFPT Γ-point phonons, permittivity and Born charges with their ground state (26 atoms, 36 k-points, further k-points of its own for the field's response): 1.9 min on 16 vCPUs (AMD EPYC).", "r²SCAN DFPT Γ-point phonons with their ground state (26 atoms, 108 k-points): 2.4 min on 16 vCPUs (AMD EPYC).", "r²SCAN DFPT Raman tensors and χ⁽²⁾ with their ground state (26 atoms, 18 k-points, 75-point k-mesh for the density and further k-points of its own for the field's response): 3.6 min on 16 vCPUs (Intel Xeon).", "Together these used 2.1 vCPU-hours."]}}